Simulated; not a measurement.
{"material": "amorphous Ge₂₃Si₅Te₆₂Se₁₀", "nominal_atomic_percent": {"Ge": 23.0, "Se": 10.0, "Si": 5.0, "Te": 62.0}, "how_its_cells_were_made": "A learned potential (a NEP) cooled 6 melts of about 100 atoms (starting temperature 1200 K) at 0.7 K/ps, under 0.3 GPa, and another, PET-MAD, annealed them. VASP, in r²SCAN+rVV10 without spin, then relaxed each glass's atoms and volume at 0 K. The melts were cooled under a load, which was chosen to bring six trial glasses near their measured densities. So fast a quench leaves more disorder than a real glass has, and the composition may really crystallise or unmix.", "cell": "Number 6 of 6. One cell's values scatter about the glass's.", "atoms_in_the_cell": {"Ge": 23, "Se": 10, "Si": 5, "Te": 62}, "structure": {"method": "A learned potential's quench, last relaxed in r²SCAN+rVV10 by our DFT code.", "cubic_cell_side_angstrom": 15.123, "positions_angstrom": {"Ge": [[8.42, 12.28, 3.73], [14.64, 2.21, 11.9], [2.11, 9.5, 9.57], [13.7, 8.0, 10.22], [1.01, 13.23, 8.23], [6.66, 11.97, 0.29], [11.96, 4.77, 5.64], [4.42, 6.79, 11.83], [9.72, 10.35, 7.06], [0.94, 4.65, 0.6], [1.73, 14.59, 2.66], [14.59, 2.71, 0.09], [5.54, 8.01, 8.74], [4.16, 12.63, 10.37], [6.8, 8.98, 5.57], [7.14, 4.49, 11.98], [10.51, 11.23, 0.36], [9.63, 2.63, 3.49], [3.45, 1.93, 5.16], [4.62, 4.83, 2.98], [10.35, 6.56, 10.91], [8.86, 13.09, 12.5], [14.26, 3.05, 8.25]], "Se": [[8.48, 0.77, 2.53], [3.38, 14.57, 0.84], [7.4, 6.74, 6.18], [2.95, 11.62, 8.37], [7.61, 13.88, 14.37], [7.77, 3.52, 4.67], [10.93, 8.19, 6.92], [12.33, 6.15, 9.66], [8.47, 7.45, 9.66], [5.63, 13.94, 8.83]], "Si": [[9.22, 6.91, 7.58], [1.29, 8.03, 14.87], [6.71, 1.87, 3.49], [2.68, 12.78, 14.73], [6.51, 0.36, 10.23]], "Te": [[12.5, 9.82, 11.81], [12.19, 6.3, 3.5], [2.7, 4.16, 13.86], [5.05, 0.97, 12.24], [8.25, 9.93, 0.16], [13.42, 1.55, 2.05], [8.18, 5.29, 0.48], [6.61, 6.53, 2.36], [6.13, 12.89, 2.65], [4.61, 9.31, 10.97], [5.41, 4.33, 10.02], [14.48, 9.47, 8.16], [14.42, 6.57, 0.02], [14.29, 5.18, 6.75], [2.13, 5.76, 2.68], [6.26, 10.38, 7.63], [1.83, 9.37, 1.81], [8.97, 15.06, 10.81], [0.84, 3.63, 10.14], [11.28, 12.77, 13.49], [0.86, 9.46, 12.84], [2.61, 12.8, 4.36], [1.23, 13.06, 12.65], [4.54, 11.19, 14.12], [0.72, 7.04, 11.39], [9.66, 4.16, 11.57], [13.41, 0.26, 10.68], [4.41, 4.33, 5.56], [2.46, 0.94, 7.39], [12.01, 2.24, 9.36], [8.46, 13.51, 6.06], [1.53, 1.97, 3.38], [2.44, 14.74, 10.82], [4.79, 8.64, 3.92], [10.86, 7.92, 13.08], [2.74, 9.41, 5.6], [12.32, 9.43, 0.7], [8.24, 10.81, 11.26], [6.88, 2.37, 8.7], [10.53, 4.18, 1.62], [6.84, 6.84, 13.02], [11.7, 2.2, 5.06], [12.5, 10.42, 3.54], [1.21, 1.4, 13.75], [0.66, 11.54, 0.59], [10.53, 12.97, 2.34], [12.93, 3.49, 13.36], [5.17, 2.68, 1.66], [8.95, 9.75, 4.27], [14.92, 0.96, 6.82], [2.9, 7.59, 7.67], [14.46, 14.11, 1.67], [14.17, 11.81, 9.63], [7.08, 2.39, 13.5], [12.17, 11.45, 6.37], [10.56, 11.06, 9.9], [14.0, 8.23, 4.39], [3.57, 6.9, 14.46], [10.01, 4.51, 7.4], [5.48, 0.34, 5.06], [11.12, 14.02, 6.17], [0.23, 12.39, 5.67]]}}, "density": {"method": "The volume that VASP's r²SCAN+rVV10 gave after the learned potential's quench.", "known_error": "It was about 4% under the measured density in 32 chalcogenide glasses and films.", "g_per_cm3": 5.05}, "thermal_conductivity": {"method": "Calculated by the harmonic theory of Allen and Feldman, in r²SCAN+rVV10 without spin, by our plane-wave PAW DFT code. That relaxed the cell's atoms again at its volume, to 0.003 eV/Å, and found its force constants by perturbation theory, at 300 eV and Γ. They were interpolated to 4×4×4 wavevectors, with the long-ranged forces of the Born charges. A mode's diffusivity sums its couplings to the others by the heat flux, and we gave that sum's delta function a Gaussian's standard deviation of 0.3 meV, which is four spacings of the lower half of the modes. The modes have Bose–Einstein statistics, and the structure is frozen at every temperature. Anharmonicity, the long free paths of sound waves, any electrons' heat and a film's interfaces are left out.", "known_error": "It usually reads low, and it failed its check on changes. For about 35 chalcogenide glasses and films at room temperature, it gave a median of about 0.75 of the measured value, and 0.6 to 1.15 for eight in ten. Most bulk selenides read about 0.7, as did Ge₂Sb₂Te₅, the best-measured film, while one laboratory's films and two Te-rich glasses mostly read high. It followed the changes among bulk Ge–Ga–Se glasses, but among like tellurides it did worse than assuming none. Other temperatures are unchecked, and many such glasses soften or crystallise below 600 K.", "at_300_k_w_per_m_k": 0.118, "along_x_y_and_z_at_300_k_w_per_m_k": [0.116, 0.114, 0.123], "by_temperature_w_per_m_k": {"100 K": 0.111, "150 K": 0.115, "200 K": 0.117, "250 K": 0.118, "300 K": 0.118, "400 K": 0.118, "500 K": 0.119, "600 K": 0.119}}, "dielectric_response": {"method": "Perturbation theory in r²SCAN+rVV10 by our DFT code, on one shifted k-point, with the ions' part from the harmonic modes at Γ. One soft mode can dominate that part in a cell.", "known_error": "These weren't checked against measurements, and defect levels in a quenched cell's gap can inflate them. In 99 chalcogenide cells the electronic constant was a median 6% above that of a method in VASP, and the static one 9%. In this cell, the program warned that the k-points may be too few for this response.", "electronic_dielectric_constant": 12.8, "static_dielectric_constant": 18.5, "mean_born_charges_e": {"Ge": 2.19, "Se": -1.64, "Si": 2.33, "Te": -0.73}}, "run_times": ["r²SCAN+rVV10 relaxation, perturbation theory with a field and Allen–Feldman sums in our DFT code (100 atoms): 3,078 s on 16 vCPUs (AMD EPYC)."]}